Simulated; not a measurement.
{"title": "SiH₂CH₃* → SiH₂* + CH₃*, at the two atoms of one dimer (Ge–SiH₂CH₃ and Ge–H) on Ge(001)-2×1", "sort": "decomposition of an adsorbed fragment", "process": "epitaxy on Ge from the vapour, or its doping, pretreatment or contamination", "equation": "SiH₂CH₃* → SiH₂* + CH₃*", "surface": "Ge(001)-2×1: rows of dimers, eight to a cell. It is clean but for the reacting site. The site is the two atoms of one dimer (Ge and Ge), of which the first bears SiH₂CH₃ and the second H. In the equation, * marks a group on the surface.", "series": [{"series": "decomposition of an adsorbed fragment, as the reaction changes (crystal: Ge; face: (001)-2×1; cover of the other sites: none; site: the two atoms of one dimer; other atom's group: H)", "what_changes": "the reaction", "here": "SiH₂CH₃* → SiH₂* + CH₃*, at the two atoms of one dimer (Ge–SiH₂CH₃ and Ge–H)"}, {"series": "decomposition of an adsorbed fragment, as the crystal changes (reaction: SiH₂CH₃* → SiH₂* + CH₃*; face: (001)-2×1; cover of the other sites: none; site: the two atoms of one dimer; other atom's group: H)", "what_changes": "the crystal", "here": "Ge, at the two atoms of one dimer (Ge–SiH₂CH₃ and Ge–H)"}, {"series": "decomposition of an adsorbed fragment, as the site changes (reaction: SiH₂CH₃* → SiH₂* + CH₃*; crystal: Ge; face: (001)-2×1; cover of the other sites: none; other atom's group: H)", "what_changes": "the site", "here": "at the two atoms of one dimer (Ge–SiH₂CH₃ and Ge–H)"}], "method": {"slab": "The slab has 7 atomic layers, and was built at the bulk's r²SCAN+rVV10 lattice constants. Its lowest two layers are held, as is the underside's ending of H. The top's reconstruction and cover were chosen, and weren't tested against others. For this record DFT relaxed all but the 64 held atoms of the slab's 152 (Ge₁₁₂SiCH₃₈), in a periodic cell of 16.00 by 16.00 Å at 90° (2.56 nm²) that is 25 Å high.", "dft": "Plane-wave PAW DFT in our DFT code, with a cutoff of 510 eV (around which the plane waves fade out), the single k-point (0.25, 0.25), Gaussian smearing of 0.02 eV and a dipole correction. Structures were converged on r²SCAN+rVV10's own forces, to 0.03 eV/Å unless a doubt says otherwise, by our optimiser, in which a learned potential only chooses the next point. Each energy is then a single point with a search for lower electronic states, magnetic ones included. The values in HSE06-D3(BJ), rev-vdW-DF2 and RPBE are such single points on r²SCAN+rVV10's structures, and not those methods' own minima or saddles. RPBE has no dispersion term, so can put a state that dispersion binds, as it does a large adsorbed molecule, far too high.", "search": "Paths were searched with the potential PET-MAD (PET-MAD-S 1.6, learned from r²SCAN without spin), with D3(BJ) added. From 7 choices of reacting atoms it relaxed 296 poses with the bonds half made, tried to climb from 17 of them to saddles, and drove the bonds from 30 other starts, and found 11 paths, repeats included. The choices were of these sorts: the group's CH₃ moves to a surface Ge atom that is two bonds from its site, and its Si atom bonds to a surface Ge atom that is bonded to its site; the group's CH₃ moves to a surface Ge atom that is two bonds from its site, and its Si atom bonds to a surface Ge atom that is two bonds from its site; the group's CH₃ moves to a surface Ge atom that is three or more bonds from its site, and its Si atom bonds to a surface Ge atom that is bonded to its site; the group's CH₃ moves to a surface Ge atom that is three or more bonds from its site, and its Si atom bonds to a surface Ge atom that is two bonds from its site. 4 of the lowest paths were then tried in DFT. A path, or another reaction altogether, may exist.", "zero_point_terms": "They are harmonic, from the vibrations of 16 atoms at and around the reacting bonds, with all the others held. Each is for r²SCAN+rVV10's own states, and needn't suit a method whose value is between others.", "warnings": "The optimiser's points go through the program's interface for dynamics, which can warn of a trajectory's energy whenever the search jumps to an unrelated structure. A real change of electronic state at a given structure shows against its single point, and is then listed as a doubt."}, "known_errors": ["This sort of step missed our check against measurements. Against a barrier that we estimated from the measured lifetime of SiH₃ on Si(001) and an assumed prefactor, with zero-point terms added and the lowest of our mechanisms, r²SCAN+rVV10 was 0.34 eV too low (36% of its size). On the same structures the error was 0.34 eV (37%) in HSE06-D3(BJ), 0.53 eV (56%) in rev-vdW-DF2, 0.40 eV (43%) in RPBE.", "In 94 random steps of this kind, a second search with two to four times the tries found a path more than 0.1 eV lower, or one with no barrier, in 6, where barriers averaged 1.0 eV. Six slower ones hadn't ended, and neither search can find a mechanism that wasn't among its routes.", "On our structures, mostly of non-metals, VASP's single points repeated 133 of r²SCAN+rVV10's barriers to 0.008 eV on average (1% of their mean size), and 159 reaction energies to 0.012 eV (1%). A finer k-mesh moved such values by under 0.01 eV on average (under 1%), and by 0.17 eV at most.", "Energies are electronic ones, extrapolated to no smearing, with no zero-point, thermal or entropy terms and no spin–orbit coupling. They hold for this slab and coverage, and the slab's size wasn't varied for this case."], "doubts": ["Some of these results are doubtful; see the notes after them."], "reacting_bonds": {"where_the_product's_search_began": "the group's CH₃ moves to a surface Ge atom that is two bonds from its site, and its Si atom bonds to a surface Ge atom that is two bonds from its site", "bonds_to_form": ["C147–Ge15", "Si146–Ge7"], "bonds_to_break": ["Si146–C147"]}, "outcome": "No path for this step was found, so the barrier is unknown. One search ended thus: “The search hadn't ended after 540 DFT calculations.” The surface after the step is the product that the potential put first, relaxed by DFT. The lowest product found is another.", "values": [{"quantity": "barrier", "definition": "No path was found.", "eV": null}, {"quantity": "reaction energy", "definition": "The energy of the surface after the step less that of the surface before the step. It's negative where the step releases energy.", "eV": {"r²SCAN+rVV10": 0.28, "HSE06-D3(BJ)": 0.41, "rev-vdW-DF2": 0.63, "RPBE": 0.61}, "agreement": "The slab's 3 methods with dispersion agree on the sign, and span 0.35 eV, or 125% of r²SCAN+rVV10's value. RPBE, without dispersion, has the same sign as r²SCAN+rVV10.", "zero_point_term_to_add_eV": {"r²SCAN+rVV10": -0.01}}, {"quantity": "reaction energy to the lowest product found", "definition": "The same equation's energy, to the lowest product of a separate search over sites and conformers, which was built by rule and relaxed by DFT. No path to that product was calculated. This case's series take this value. Its route or site, before it relaxed: the group's Si atom bridges to a Ge atom of the next dimer along the row, and what it loses takes that dimer's other atom. In it Ge15 is bonded to Ge27, Si146, Ge16 and Ge31; Ge16 is bonded to C147, Ge28, Ge32 and Ge15; Si146 is bonded to H151, H152, Ge11 and Ge15; C147 is bonded to H150, H148, H149 and Ge16.", "eV": {"r²SCAN+rVV10": -0.03, "HSE06-D3(BJ)": 0.03, "rev-vdW-DF2": 0.12, "RPBE": 0.12}, "agreement": "The slab's 3 methods with dispersion lie on both sides of zero, and span 0.15 eV."}], "notes": ["The search met a form of the surface 0.05 eV below the one that it began from, and energies count from the lower. A state that doesn't share that form may be too high by about as much."], "states": {"about": "All of these are r²SCAN+rVV10's, unless a key names another method. An atom's number is its place in the cell, and a bonded neighbour is any atom within about 1.3 times the sum of the covalent radii, which at a saddle can be a mere contact. Energies count from the surface before the step, with any arriving gas far away. Stiff vibrations are the harmonic ones above 1300 cm⁻¹, of the atoms around the reacting bonds alone. Bader's charges are left out where their basins were doubtful, and on a slab with covalent bonds between like atoms, where their signs can mislead. Löwdin's are on another scale, and are too positive by the electrons that their orbitals miss, as their mean shows. Atoms' moments are Hirshfeld's. A slab's gap and edges are those of the whole thin slab at its k-points, surface states and underside included, so they aren't the material's own. Those points omit Γ, so they can overstate even the slab's gap, and serve only to compare states. The dipole is the whole cell's, and is positive where its positive end is on top.", "in_order": [{"state": "the surface before the step", "is": "a minimum", "energy_eV": 0.0, "lengths_Å": {"C147–Ge15": 5.53, "Si146–Ge7": 4.96, "Si146–C147": 1.87}, "stiff_vibrations_per_cm": [1440, 1448, 2192, 2200, 3013, 3092, 3103], "bonded_neighbours_Å": {"Ge7": "Ge19 2.44, Ge23 2.44, Ge8 2.51", "Ge15": "Ge31 2.44, Ge27 2.44, Ge16 2.51", "Si146": "H151 1.49, H152 1.49, C147 1.87, Ge11 2.38", "C147": "H148 1.09, H149 1.09, H150 1.09, Si146 1.87"}, "loewdin_charges_e": {"Ge7": 0.2, "Ge15": 0.2, "Si146": 0.64, "C147": -0.74, "mean of all atoms": 0.03}, "gap_eV": {"r²SCAN+rVV10": 0.75, "HSE06-D3(BJ)": 1.1}, "band_edges_from_the_vacuum_eV": {"r²SCAN+rVV10": {"highest_filled": -5.07, "lowest_empty": -4.32}, "HSE06-D3(BJ)": {"highest_filled": -5.18, "lowest_empty": -4.07}}, "dipole_e_Å": 0.0}, {"state": "the surface after the step", "is": "a minimum", "energy_eV": 0.28, "lengths_Å": {"C147–Ge15": 1.97, "Si146–Ge7": 2.46, "Si146–C147": 6.04}, "stiff_vibrations_per_cm": [1443, 1445, 2148, 2172, 3027, 3124, 3130], "bonded_neighbours_Å": {"Ge7": "Ge23 2.45, Ge8 2.52, Ge19 2.54, Si146 2.46", "Ge15": "C147 1.97, Ge27 2.47, Ge31 2.48, Ge16 2.53", "Si146": "H152 1.49, H151 1.49, Ge11 2.45, Ge7 2.46", "C147": "H148 1.09, H149 1.09, H150 1.09, Ge15 1.97"}, "loewdin_charges_e": {"Ge7": -0.04, "Ge15": 0.29, "Si146": 0.38, "C147": -0.67, "mean of all atoms": 0.03}, "moments_muB": {"cell": 0.0, "Ge8": 0.52, "Ge16": -0.52}, "gap_eV": {"r²SCAN+rVV10": 0.71, "HSE06-D3(BJ)": 1.05}, "band_edges_from_the_vacuum_eV": {"r²SCAN+rVV10": {"highest_filled": -4.97, "lowest_empty": -4.26}, "HSE06-D3(BJ)": {"highest_filled": -5.08, "lowest_empty": -4.03}}, "dipole_e_Å": 0.09}]}, "structures": {"about": "Positions in Å of the reacting groups and the atoms that hold them, with the vacuum along +z. The slab is periodic in its plane, so two bonded atoms may be printed a cell apart. The minima and saddles are r²SCAN+rVV10's.", "the surface before the step": "Ge7 9.04 3.96 14.94; Ge8 11.42 4.02 15.74; Ge11 8.82 8.00 15.37; Ge15 9.04 12.04 14.94; Ge16 11.42 11.98 15.74; Ge19 8.09 1.86 14.13; Ge23 8.11 6.04 14.06; Ge27 8.11 9.96 14.06; Ge31 8.09 14.14 14.13; Si146 7.77 8.02 17.50; C147 5.92 8.12 17.27; H148 5.40 8.12 18.24; H149 5.65 9.03 16.74; H150 5.56 7.27 16.69; H151 8.15 6.78 18.23; H152 8.28 9.19 18.26", "the surface after the step": "Ge7 8.68 4.21 15.34; Ge8 11.19 4.07 15.34; Ge11 8.73 7.76 15.35; Ge15 8.66 12.01 15.40; Ge16 11.19 11.97 15.40; Ge19 8.07 1.98 14.27; Ge23 8.18 6.00 13.74; Ge27 8.07 9.93 14.21; Ge31 8.09 -1.92 14.16; Si146 7.99 6.00 16.88; C147 8.01 12.03 17.25; H148 8.36 12.92 17.76; H149 8.37 11.14 17.78; H150 6.92 12.02 17.25; H151 6.50 6.02 16.87; H152 8.44 6.00 18.31"}, "notes_on_the_results": {"doubts": ["A further relaxation, which began with an unpaired electron on each lone dangling bond, lowered the surface after the step by 0.08 eV in r²SCAN+rVV10, and the values use that form. The way to it wasn't calculated, and any other state with two such bonds may be too high by about as much."]}, "run_times": ["relaxations with the learned potential PET-MAD and D3(BJ) (152 atoms): 37 s on 8 vCPUs (Intel Xeon).", "r²SCAN+rVV10 relaxation in our DFT code, with the learned potential PET-MAD choosing the steps, 15 runs (152 to 154 atoms): 120 to 978 s each on 16 vCPUs (AMD EPYC, Intel Xeon).", "r²SCAN+rVV10 single point in our DFT code, with a search for lower electronic states, 14 runs (152 atoms): 224 to 1,868 s each on 16 vCPUs (AMD EPYC, Intel Xeon).", "search for the step's paths with the learned potential PET-MAD and D3(BJ), 2 runs (152 atoms): 2,898 to 6,382 s each on 16 vCPUs (Intel Xeon).", "r²SCAN+rVV10 search for saddles and their ends in our DFT code, with the learned potential PET-MAD choosing the steps, 2 runs (152 atoms): 26,685 to 31,840 s each on 16 vCPUs (AMD EPYC).", "search for the lowest product with the learned potential PET-MAD and D3(BJ) (152 atoms): 535 s on 16 vCPUs (AMD EPYC).", "rev-vdW-DF2 single point in our DFT code, with a search for lower electronic states, 3 runs (152 atoms): 192 to 685 s each on 16 vCPUs (AMD EPYC, Intel Xeon).", "RPBE single point in our DFT code, with a search for lower electronic states, 3 runs (152 atoms): 130 to 498 s each on 16 vCPUs (AMD EPYC, Intel Xeon).", "HSE06-D3(BJ) single point in our DFT code, with a search for lower electronic states, 2 runs (152 atoms): 43 to 47 s each on one H100.", "HSE06-D3(BJ) single point in our DFT code, with a search for lower electronic states (152 atoms): 1,763 s on 32 vCPUs (AMD EPYC 9755).", "r²SCAN+rVV10 force constants by finite differences in our DFT code, 2 runs (152 atoms): 2,284 to 13,751 s each on 16 vCPUs (AMD EPYC, Intel Xeon)."]}